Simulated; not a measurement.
{"formula": "GeNb2O6", "space_group": "Cc", "property": "point defect", "of": {"defect": "As on Ge's site"}, "method": {"name": "r²SCAN supercell at one k-point, searched from several starting structures in PBEsol, relaxed in VASP, given its energies by single points in our DFT code, corrected for its size, and set against HSE06's band edges", "program": "VASP 6.6.1 for the supercells' structures, with our DFT code for their energies, our DFT code for the band edges and the permittivity, and pydefect 0.10.1 for the correction", "known_error": "Twenty donors' levels were 0.15 eV from measured ones on average, but the seven deeper than 0.1 eV were 0.4 off and the worst 1.4; formation energies were 0.5 eV off for Schottky and Frenkel pairs, nearly all in halides, and a like calculation of neutral oxygen vacancies was 0.8 eV off. All those tests but the oxygen vacancies' had VASP's energies for the supercells, and not our DFT code's. The cells weren't relaxed again in our DFT code, which would usually change the energies only slightly. A capture's relaxation and emission peak are more sensitive to that."}, "notes": ["Charges from +1 to −1 were calculated, in a supercell of 72 atoms whose images lie 10.4 Å apart. There, at one mean-value k-point, away from Γ, VASP relaxed eight defect structures with PBEsol, and then, with r²SCAN, the best at each charge that the defect held. A relaxation stops, often at its first step in the second functional, once it is predicted to gain under 4 meV more in the first or 8 meV in the second, and that gain is counted. One that runs out of steps may have up to 50 meV left. The size correction (after Kumagai and Oba) uses a static permittivity of 20 to 47 by axis.", "The remaining notes are on the crystal's structure and ground state.", "The gap in r²SCAN is typically 20 to 30% too narrow, by our tests."], "caution": "Some of these results are doubtful; see the notes after them.", "values": {"host_band_gap_eV": 2.69, "stable_charges": [1, 0], "further_charges_may_be_stable": true, "transition_levels": [{"charges": "+1/0", "above_valence_band_eV": 2.39, "below_conduction_band_eV": 0.3, "kind": "electron localised at the defect"}], "formation_energy_with_fermi_level_at_valence_band_top_eV": {"+1": -0.86, "0": 1.53}, "formation_energy_with_fermi_level_in_mid_gap_eV": 0.48, "growth_for_these_energies": {"favours_the_defect": "most", "chemical_potentials_from_elements_at_0_K_eV": {"As": -0.12, "Ge": 0.0}, "in_equilibrium_with": ["the phases into which the crystal would decompose, in its place", "elemental Ge", "solid GeAs from the Materials Project"]}, "unpaired_electrons": {"+1": 0, "0": 1}, "capture_of_a_carrier": {"charge_before": 0, "captures": "hole", "zero_phonon_line_eV": 2.39, "relaxation_energy_eV": 0.5, "mean_phonon_energy_meV": 80, "huang_rhys_factor": 6.2, "classical_barrier_to_nonradiative_capture_eV": 1.81, "emission_peak_if_radiative_eV": 1.9, "emission_width_at_300_K_eV": 0.49}}, "structure": {"cell": {"a": 16.862, "b": 4.876, "c": 5.574, "beta": 89.99}, "sites": [["Ge", "4a", 0, 0.1895, 0], ["Nb", "4a", 0.1627, 0.2457, 0.3805], ["Nb", "4a", 0.3255, 0.2567, 0.0232], ["O", "4a", 0.0599, 0.077, 0.2946], ["O", "4a", 0.1321, 0.4588, 0.6309], ["O", "4a", 0.2083, 0.0612, 0.0457], ["O", "4a", 0.2713, 0.4371, 0.3423], ["O", "4a", 0.3483, 0.0415, 0.7598], ["O", "4a", 0.4213, 0.4253, 0.0756]], "relaxed_in": "r²SCAN", "starting_structure": "a guess, made by putting other elements into another crystal's structure, and relaxing or resizing it with learned potentials"}, "ground_state": {"method": "r²SCAN", "program": "our DFT code", "energy_above_hull_meV_per_atom": 17, "magnetic_order": "none"}, "notes_on_the_results": {"notes": ["Aligned by the mean electrostatic potential, HSE06's valence-band top lies 0.31 eV below r²SCAN's, and its conduction-band bottom 0.35 eV above r²SCAN's, whose gap is 2.03 eV with the supercell's settings. Unless it is said below, a deep level stays put while those edges move, so its depth changes by that edge's shift.", "The formation energies and levels are from single points in our DFT code with r²SCAN, at the same k-point, on the structures that VASP relaxed: the perfect cell's and the defect's at a charge of +1, and also as the trapped electron distorts it. The elements' energies are our DFT code's too, as the chemical potentials are. The structures, the spins, the orbitals that decide which states count and the relaxation that follows a capture are VASP's. So are r²SCAN's own gap and band edges above, and the energy by which the perfect crystal traps a carrier, which therefore compares only roughly with the energies here.", "At the level (+1/0) the electron is localised on a single Nb (one with 6 O neighbours). Its energy is taken from the orbital that it fills, in the distorted cell with that orbital empty, since r²SCAN would spread it out, and moves with the conduction-band bottom from r²SCAN to HSE06. It isn't known whether the defect can turn negative, since no starting structure put a second electron into the first one's distortion.", "At a charge of +1, it has 3 O at 1.77 to 1.85 Å, where Ge had 3 O at 1.90 to 2.00 Å. At a charge of 0 the defect has the localised electron. 56% of its orbital is on one Nb, with 10% on another Nb nearby. The first Nb's 6 bonds to O, of 1.83 to 2.21 Å, change by between −0.01 and +0.09 Å.", "These energies put the crystal 17 meV per atom above its competing phases of other formulas, which is within the functional's error, so it is taken as level with them, which narrows the chemical potentials' range or fixes them.", "At a charge of 0 the defect can capture a hole from the valence-band top, which frees 2.39 eV. The atoms then move, by 1.4 amu^½ Å in mass-weighted distance, and give 0.50 eV to phonons, so the emission peaks at 1.90 eV. Of that relaxation, 0.25 eV is the correction for the cell's size, mostly for the ions' polarisation beyond it. The motion and its forces are only those within the cell. By the forces that set off that motion, the phonons' mean energy is 80 meV, and so the Huang–Rhys factor is 6.2. That makes the band 0.47 eV wide at half its height in the cold, and 0.49 eV at 300 K. The two states' parabolas cross 1.8 eV up, which is the classical barrier to capture without light. Any error in HSE06's gap passes into these energies. Stiff modes rule the phonons' mean energy, so the Huang–Rhys factor is a lower bound. The hole is taken from its band's edge, though by this method it first traps itself in this crystal, by 0.56 eV, which would lower the zero-phonon line by as much. In our tests in GaN, this method's emission peaks were 0.15 to 0.9 eV too low.", "At a charge of −1 the extra electrons spread widely from each of the search's usual starting structures that settled in PBEsol, whose conduction band lies too low. So three distorted starting structures were relaxed again at a k-point where that band lies 0.09 eV higher. None gave a settled structure with those electrons localised in the gap. A DX centre isn't ruled out.", "By this method an electron also traps itself in the perfect crystal, by 0.19 eV, so no more than the rest of its depth binds it to the defect.", "O₂ is taken as no richer than at 1000 K and 1 bar, and all else is at 0 K. With the Fermi level less than 0.86 eV above the valence-band top its energy is below zero, so it would form until it had pushed the Fermi level back.", "No charge more positive than +1 was calculated, so this As was never pentavalent, and a level may be missing low in the gap. Only the nearest neighbours are listed, so longer bonds may be left out. In such a compound of Nb, HSE06's gap may be too wide as well as too narrow, and the levels' depths err with it. The edges' error also passes into the formation energies of charged states, and of those with a shallow or localised carrier."]}, "run_times": {"this_property": ["Our DFT code, r²SCAN single point (18 atoms, 36 k-points): 14 s on 4 vCPUs (Intel Xeon).", "Our DFT code, HSE06 single point with band energies (18 atoms, 36 k-points, bands at 2 k-points): 46 s on 16 vCPUs (AMD EPYC).", "Our DFT code, r²SCAN single point with band energies (18 atoms, 100 k-points, bands at 4 k-points): 39 s on 4 vCPUs (Intel Xeon).", "Our DFT code, r²SCAN DFPT Γ-point phonons, permittivity and Born charges with their ground state (18 atoms, 72 k-points, further k-points of its own for the field's response): 89 s on 16 vCPUs (AMD EPYC).", "pydefect, finite-size charge corrections, 15 runs: 1 to 3 s each on 4 vCPUs (AMD EPYC), summing to 31 s.", "Our DFT code, r²SCAN single point, 3 runs (72 atoms, 1 k-point): from 12 s (charged cell) to 41 s on 4 vCPUs (Intel Xeon), summing to 67 s.", "Our DFT code, r²SCAN single point with band energies (18 atoms, 100 k-points, bands at 14 k-points): 27 s on 4 vCPUs (Intel Xeon).", "Its runs, timed or not, include those on the perfect crystal, and any on an element, but not those behind its hull of competing phases."]}}